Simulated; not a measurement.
{"formula": "Pd8Bi2S", "space_group": "Immm", "property": "plasma frequency and Fermi velocity", "method": {"name": "r²SCAN", "program": "The DFT code and BoltzTraP2 26.3.1", "known_error": "In our tests on 28 metals, its plasma frequencies missed the measured ones by 13% in the median and were mostly too high, most of all in the magnets Fe and FeSn, at 1.7 and 2.6 times the measured."}, "notes": ["BoltzTraP2 interpolated the bands from 1268 irreducible k-points. The sums over the Fermi surface are at 300 K, without spin–orbit coupling. The plasma frequency is Drude's, unscreened. All electrons are taken to have one mean free path λ, which isn't calculated. Correlations that make electrons heavier are left out."], "structure": {"cell": {"a": 4.659, "b": 5.856, "c": 13.787}, "sites": [["Pd", "4g", 0, 0.2345, 0], ["Pd", "4i", 0, 0, 0.1954], ["Pd", "8l", 0, 0.2459, 0.374], ["Bi", "4j", 0.5, 0, 0.3209], ["S", "2b", 0, 0.5, 0.5]], "relaxed_in": "r²SCAN", "starting_structure": "a calculated one from the Alexandria database"}, "values": {"plasma_frequency_eV": 3.34, "rms_fermi_velocity_1e5_m_per_s": 3.91, "resistivity_times_mean_free_path_1e-16_ohm_m2": 19.2, "lowest_plasma_frequency_eV": 2.42, "highest_plasma_frequency_eV": 4.22, "resistivity_times_mean_free_path_along_best_axis_1e-16_ohm_m2": 13.4, "resistivity_times_mean_free_path_along_worst_axis_1e-16_ohm_m2": 34.9}, "ground_state": {"method": "r²SCAN", "program": "dft", "energy_above_hull_meV_per_atom": 65, "magnetic_order": "none"}, "notes_on_the_results": {"notes": ["The plasma frequency is 4.22 eV along a, 3.13 along b and 2.42 along c, with a root mean square of 3.34. On their own k-mesh, these sums have 0.48 states per eV and atom at the Fermi level.", "The resistivity times λ is 13.4 × 10⁻¹⁶ Ω m² along a, 18.7 along b and 34.9 along c, with a harmonic mean of 19.2."]}, "run_times": {"this_property": ["r²SCAN single point with band energies, 8 runs (11 atoms, 240 k-points): from 9 s (bands at 77 k-points) to 60 s (bands at 634 k-points) on 16 vCPUs, summing to 3.2 min.", "BoltzTraP2, band interpolation and Boltzmann transport, 4 runs (11 atoms, 6 bands): from 4 s (77 irreducible k-points) to 10 s (1,268 irreducible k-points) on 4 vCPUs (AMD EPYC), summing to 25 s.", "Together these used 53 vCPU-minutes."]}}